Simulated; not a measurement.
{"formula": "ZrVP", "space_group": "Pnma", "property": "electric field gradients and quadrupole couplings", "method": {"name": "r²SCAN", "program": "dft", "known_error": "In our tests on 74 crystals, 83 quadrupole couplings of various elements lay typically 10% from the measured ones, and within 25% four times in five, though small ones can be far off."}, "notes": ["The gradients are for atoms at rest. Vzz is the tensor's principal value of largest size. A coupling is the size of eQVzz/h, for the isotope's tabulated quadrupole moment Q (Stone, IAEA, INDC(NDS)-0833, 2021)."], "caution": "Some of these results are doubtful; see the notes after them.", "values": {"sites": {"Zr": {"Vzz_1e21_V_per_m2": -1.77, "asymmetry": 0.92, "isotope": "91Zr", "quadrupole_coupling_size_MHz": 7.52, "highest_NQR_line_MHz": 2.02}, "V": {"Vzz_1e21_V_per_m2": -2.7, "asymmetry": 0.03, "Vzz_axis": "at 89° to its shortest bond (to P)", "isotope": "51V", "quadrupole_coupling_size_MHz": 3.4, "highest_NQR_line_MHz": 0.728}, "P": {"Vzz_1e21_V_per_m2": -1.16, "asymmetry": 0.38}}}, "structure": {"cell": {"a": 6.611, "b": 3.51, "c": 7.901}, "sites": [["Zr", "4c", 0.0407, 0.25, 0.1691], ["V", "4c", 0.1282, 0.25, 0.557], ["P", "4c", 0.2612, 0.25, 0.8633]], "relaxed_in": "r²SCAN", "starting_structure": "a calculated one from the Materials Project"}, "ground_state": {"method": "r²SCAN", "program": "dft", "energy_above_hull_meV_per_atom": 0, "magnetic_order": "none"}, "notes_on_the_results": {"notes": ["By Löwdin's projections, V's d orbitals hold 4.06 electrons, and dxy + dx²−y² − (dxz + dyz)/2 − dz² is −0.10, with z along the axis of Vzz. These counts move charge from anions to cations, so they compare only between sites with like neighbours, and to about 0.03 electron. A positive imbalance makes Vzz more positive, but uneven p orbitals, which aren't counted, often outweigh it.", "At Zr and P, a coarser mesh of k-points may change the gradient by up to a quarter, or by 0.04 × 10²¹ V/m² where it is small.", "Where the asymmetry is near 1, Vzz's sign and axis say little."]}, "run_times": {"this_property": ["r²SCAN single point with electric field gradients (12 atoms, 1,008 k-points): 8 s on 16 vCPUs (AMD EPYC).", "r²SCAN single point with electric field gradients (12 atoms, 480 k-points): 15 s on 4 vCPUs (AMD EPYC).", "r²SCAN single point (12 atoms, 480 k-points): 24 s on 4 vCPUs (AMD EPYC).", "Together these used 4.7 vCPU-minutes."]}}